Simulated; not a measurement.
{"formula": "NbAuGa2", "space_group": "P4/mmm", "property": "optical response and colour of a metal", "method": {"name": "r²SCAN", "program": "dft", "known_error": "In our tests on 21 metals, its reflectance near 633 nm missed the measured one by 4 percentage points in the median, but by 19 to 28 in copper, TiN and AuAl₂, and in an earlier test by 38 in VN."}, "notes": ["The spectrum is that of independent particles, without local fields or spin–orbit coupling. The free electrons' damping isn't calculated, but taken as 0.1 eV. The transitions between bands are smeared by 0.1 eV, and their lifetimes, which would smooth peaks and dips, are left out.", "A reflectance is a flat surface's at normal incidence, and the colour is that of its mirror reflection in daylight. They and ε are means over polarisations. The film is free-standing and has that mean ε, and the sunlight is AM1.5G. The sphere is far smaller than the wavelength, and a value for a range is a mean over photon energy.", "r²SCAN puts the filled d bands of Au too high, so any transitions from them begin too low, in a true metal by some tenths of an eV.", "The lowest plasmon is taken as the first energy at which ε₁ rises through zero with an ε₂ under 2, or under 5 if that zero is sharp. The strongest peak of energy loss can lie far higher. Over 8 eV ε₁ often grazes zero, so the plasmon can be many eV wide, and another zero could have counted. Its energy hasn't been tested against measurement."], "structure": {"cell": {"a": 4.15, "c": 3.769}, "sites": [["Nb", "1a", 0, 0, 0], ["Au", "1c", 0.5, 0.5, 0], ["Ga", "2e", 0, 0.5, 0.5]], "relaxed_in": "r²SCAN", "starting_structure": "a calculated one from the Alexandria database"}, "values": {"unscreened_plasma_energy_of_free_electrons_eV": 4.92, "least_unscreened_plasma_energy_over_polarisations_eV": 4.79, "polarisation_of_plasmon_and_onset": "none, as they are those of the mean ε", "lowest_plasmon_eV": 15.46, "interband_onset_eV": null, "reflectance_percent": {"450 nm": 46, "550 nm": 46, "633 nm": 46, "650 nm": 46}, "permittivity_at_633_nm": {"ε1": 8.4, "ε2": 17}, "interband_ε2": {"0.5 eV": 28, "0.75 eV": 17, "1 eV": 17, "1.25 eV": 14, "1.5 eV": 16, "2 eV": 17, "3 eV": 15, "5 eV": 14}, "colour_CIELAB": {"L*": 74, "a*": 0, "b*": 0, "C*": 0}, "sunlight_absorbed_by_an_opaque_piece_percent": 49, "daylight_through_a_10_nm_film_percent": 25, "width_of_hyperbolic_range_eV": 0.0, "absorption_of_a_small_sphere_in_water_um2_per_um3": {"400 to 700 nm": 11, "700 to 1350 nm": 6.9}, "mean_interband_ε2_from_800_to_2500_nm": 17}, "ground_state": {"method": "r²SCAN", "program": "dft", "energy_above_hull_meV_per_atom": 20, "magnetic_order": "none"}, "notes_on_the_results": {"notes": ["The free electrons' plasma energy is 4.92 eV (4.8 across c and 5.2 along c). The mean ε₁ first rises through zero at 1.17 eV, but with an ε₂ of 15 that is too damped to count as a plasmon. The lowest zero that is sharp, or has little loss, is the plasmon at 15.46 eV.", "Up to 8 eV, the mean ε₂ of the transitions between bands has local peaks of 17 at 2.1 eV and 19 at 4.2 eV. It is already over 1 at 0.3 eV, the lowest energy that is looked at, so no onset is given. A clear window, in which it stays under 1 just above the plasmon, is looked for only where the plasmon lies under 5 eV.", "At 633 nm, depending on the polarisation, it reflects 47% across c and 44% along c, a contrast of 3 points.", "Between 0.5 and 5 eV, a small sphere of it in water absorbs with its most prominent peak at 1.16 eV, where its cross-section for each volume is 9.6 μm² per μm³ and ε is −3.1 + 7.7i for the polarisation that absorbs most. By 5 eV that cross-section has risen further, to 41. The sphere's plasmon needs ε₁ near −3.5 and a small ε₂.", "From 4.18 eV to 4.84 eV, ε₁ is negative for one polarisation and positive for another, and that is the widest of several such stretches. But to count as hyperbolic it has to be larger in size than ε₂ in both, and no such range is 0.05 eV wide. Within that stretch it comes nearest at 4.44 eV, where ε is −2.4 + 16i across c and 3.1 + 21i along c."]}, "run_times": {"this_property": ["r²SCAN single point with independent-particle optics (4 atoms, 896 k-points, 448-point k-mesh for the optics, 56 bands, k·p interpolation between the k-points): 29 s on 4 vCPUs (AMD EPYC)."]}}